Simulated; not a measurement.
{"formula": "La2CoO4", "space_group": "I4/mmm", "property": "magnetic ordering temperature, exchange couplings and magnons", "method": {"name": "r²SCAN linear response, with a classical Monte Carlo", "program": "The DFT code and UppASD 6.0.2", "known_error": "On insulators it came within a fifth of the measured ordering temperature for 10 of 16 in our first test, but within a quarter for only 3 of 11 in a second, where it gave 0.5 to 5 times the measured one."}, "notes": ["The spins are turned slightly, with all the electrons free to relax, and the energy is mapped on E = −Σ J e·e over pairs of unit vectors, so a positive J favours parallel spins.", "The magnons are from linear spin-wave theory without anisotropy.", "The response is on a k-mesh of 162 points, with 152 empty bands and a smearing of 0.05 eV.", "The response leaves out the U with which the crystal was relaxed.", "The Curie–Weiss temperature is much rougher than an ordering temperature, and can have the wrong sign where couplings compete.", "A coupling's neighbours are the number of such pairs that an atom of its first site has, on average.", "With the same couplings, quantum spins S would have mean-field and Curie–Weiss temperatures (S + 1)/S times as large as these classical ones.", "The remaining notes are on the crystal's structure and ground state.", "A real form can lie above another if it is made at high pressure or temperature. DFT can also misrank two forms, as r²SCAN puts rutile above anatase, and hcp Co above bcc.", "In our tests on oxides, the gap in r²SCAN with a U missed measured ones by 0.5 eV on average, and was about as often too wide as too narrow.", "r²SCAN+U can choose the wrong magnetic order, or give one to a crystal that really has none."], "caution": "Some of these results are doubtful; see the notes after them.", "values": {"neel_temperature_K": 253, "mean_field_temperature_K": 556, "curie_weiss_temperature_K": -483, "model_keeps_the_order": true, "magnon_bandwidth_meV": 105, "fastest_magnon_speed_km_per_s": 45, "slowest_magnon_speed_km_per_s": 0.42, "mean_spins_with_what_they_induce_μB": {"Co": 2.81}, "chief_couplings": [{"pair": "Co–Co", "distance_Å": 3.88, "neighbours": 4, "spins": "opposed", "J_meV": -32.8}, {"pair": "Co–Co", "distance_Å": 5.49, "neighbours": 4, "spins": "parallel", "J_meV": 1.8}, {"pair": "Co–Co", "distance_Å": 6.92, "neighbours": 8, "spins": "half opposed", "J_meV": -0.26}, {"pair": "Co–Co", "distance_Å": 7.77, "neighbours": 4, "spins": "parallel", "J_meV": 0.8}]}, "measured": ["Measured on La2CoO4 (Cmce): Néel temperature 275 K (on a single crystal).", "Measured on La2CoO4 (K2NiF4 type): Néel temperature 275 K.", "Measured on La2CoO4 (Cmce): Néel temperature 275 K."], "structure": {"cell": {"a": 3.885, "c": 12.712}, "sites": [["La", "4e", 0, 0, 0.3623], ["Co", "2a", 0, 0, 0], ["O", "4c", 0, 0.5, 0], ["O", "4e", 0, 0, 0.1811]], "relaxed_in": "r²SCAN+U (U = 2.3 eV on Co)", "starting_structure": "a calculated one from the Materials Project"}, "ground_state": {"method": "r²SCAN+U", "program": "dft", "energy_above_hull_meV_per_atom": 26, "magnetic_order": "antiferromagnetic"}, "notes_on_the_results": {"notes": ["In this calculation it is an insulator.", "All of one atom's couplings add up to: Co +144 meV. In such a sum each counts as positive where it favours this order. The model fades them out between 7 and 14 Å, and each sum is of the faded ones, though the chief couplings are given whole. In the model, parallel spins lie 134 meV per spin above this order, with the structure held.", "This order isn't quite stable in the model, but cooling it in UppASD finds nothing that is lower by a thousandth of its energy.", "In one direction its order has next to no stiffness, since its layers or chains are hardly coupled or since couplings cancel, and a lone layer or chain of such spins never quite orders. So the Monte Carlo's figure is only an estimate: the temperature at which the order spreads across the finite sample that was simulated, or across one of its layers. Whether and where the real crystal orders would depend on its anisotropy and on quantum fluctuations, which are left out.", "The remaining notes are on the crystal's structure and ground state.", "Another structure of this formula, one from the Materials Project in space group Cmce, lies 13 meV per atom below the crystal."]}, "run_times": {"this_property": ["r²SCAN single point (14 atoms, 96 k-points, spin-polarised, light settings): 24 s on 4 vCPUs (AMD EPYC).", "r²SCAN single point with exchange couplings (14 atoms, 162 k-points, spin-polarised): 3.3 min on 16 vCPUs (AMD EPYC).", "UppASD, classical Heisenberg Monte Carlo temperature scan with the model's ground state and spin waves (2 spins and 118 couplings per cell, supercells of some thousands of spins): 28 s on 16 vCPUs (AMD EPYC).", "Together these used 62 vCPU-minutes."]}}